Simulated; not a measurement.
{"formula": "CuInSe2", "space_group": "I-42d", "property": "dilute substitutional solute", "of": {"solute": "Pt"}, "method": {"name": "r²SCAN supercell, relaxed in a fixed cell and corrected for its strain", "program": "dft", "known_error": "In pure non-magnetic metals, plain r²SCAN missed 22 measured heats of solution by 0.13 eV on average and up to 0.5, 32 changes of volume by 0.6 Å³ and up to 3.8, with transition metals' the worst, and 18 bindings with a vacancy by 0.07 eV and up to 0.2, and all three heats at saturation were 0.3 to 0.7 eV too high; no compound was checked."}, "notes": ["One atom of Pt took the place of one of In or Cu or Se in a supercell of 48 atoms that repeats every 10.9 Å, and the atoms were relaxed in the fixed cell. Each of three unlike sites was calculated.", "No site between the atoms was calculated. Each relaxation kept its starting symmetry, so a lower form with less would have been missed. Zero-point motion and the entropy of vibrations are left out.", "The remaining notes are on the crystal's structure and ground state.", "r²SCAN puts Cu's and Ag's filled d levels too high, so such a compound's gap is typically 0.6 to 1.1 eV too narrow, and can close."], "caution": "Some of these results are doubtful; see the notes after them.", "values": {"replaces": "In", "heat_of_solution_from_its_element_eV": 0.55, "chemical_potential_of_the_replaced_atom_for_that_heat_from_its_element_eV": -1.78, "heat_of_solution_at_saturation_eV": 1.5, "change_of_volume_Å3_per_solute_atom": -13.1, "solute_moment_μB": 0.5}, "structure": {"cell": {"a": 5.803, "c": 11.67}, "sites": [["Cu", "4a", 0, 0, 0], ["In", "4b", 0, 0, 0.5], ["Se", "8d", 0.2205, 0.25, 0.125]], "relaxed_in": "r²SCAN", "starting_structure": "a measured one from the Crystallography Open Database"}, "ground_state": {"method": "r²SCAN", "program": "dft", "energy_above_hull_meV_per_atom": 0, "magnetic_order": "none"}, "notes_on_the_results": {"notes": ["Its heat of solution on In is 0.55 eV, counted from fcc Pt (space group Fm-3m). That is for the growth of the host that favours the solute most, with a chemical potential, counted from the element at 0 K, of −1.78 eV for In, in equilibrium with elemental Se and solid Cu₂InSe₃ from OQMD. It would be 1.06 eV on Cu and 1.14 eV on Se, in the growth that favours each. At saturation the heat on In is 1.50 eV, with chemical potentials, counted from the elements at 0 K, of −0.52 eV for Pt and −1.35 eV for In, in equilibrium with solid PtSe₂ from the Materials Project, solid PtCu₃ from the Materials Project and solid Cu₃Se₂ from the Materials Project. The higher that is, the less dissolves.", "Relaxing moves the nearest atoms: 4 Se by 0.13 Å inwards on average. By the cell's stress and the host's bulk modulus, each atom of Pt would shrink the crystal by 13.1 Å³, or 53% of a mean atom's volume. For the fixed cell's strain, 0.02 eV has been taken off its energy there. The Pt has a moment of 0.49 μB. A real solute's may fluctuate or be screened, which this calculation can't show, and its size and heat depend on it.", "The whole cell has a net moment of 1.5 μB.", "Only the neutral solute was calculated. The host's bands only touch or overlap slightly, so the real crystal may have a gap, and a charged solute may then cost less."]}, "run_times": {"this_property": ["Choice of a supercell: 2 s on 16 vCPUs (Intel Xeon).", "r²SCAN single point, 7 runs: from 33 s (8 atoms, 840 k-points) to 4.4 min (48 atoms, 140 k-points) on 16 vCPUs (AMD EPYC), summing to 13 min.", "r²SCAN single point, 2 runs (48 atoms, 140 k-points, spin-polarised): 5.7 to 7.1 min each on 32 vCPUs (AMD EPYC).", "r²SCAN relaxation in a fixed cell, 8 runs (48 atoms, 18 k-points): from 66 s (5 steps) to 10 min (spin-polarised, 15 steps) on 16 vCPUs (AMD EPYC), summing to 22 min.", "Together these used 16 vCPU-hours.", "Its runs, timed or not, include those on the perfect crystal, but not any shared ones behind its elements' energies and its competing phases."]}}